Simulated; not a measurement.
{"case": "In in place of Ge or Si at the interface of Si on Si₀.₇₅Ge₀.₂₅(001)", "method": "The results below are calculated by density functional theory, and not measured. Each follows the name of its functional. The learned potential PET-MAD relaxed 184 starting structures. From its lowest and displacements of the best, r²SCAN in our DFT code (PAW, 500 eV, Gaussian smearing of 0.1 eV) relaxed 23 to 0.02 eV/Å on a shifted 3×3 k-mesh, and gave the listed sites' values on 7×7. The cell keeps the clean superlattice's size. HSE06, also in our DFT code, ran on the whole cell at r²SCAN's structures. Its value is its difference from r²SCAN on 3×3, added to r²SCAN's. Taking that on 2×2 instead moves the energies and shifts that are given by up to 0.01 eV. Band edges are the bulk crystal's in the same functional, placed in the cell by the potential at its atoms. For the lower density, only each region's lowest site, and any undistorted rival of a distorted one, were relaxed again by r²SCAN in a wider cell, with spin where they had it and values on 4×4. The meshes leave a change of under about 0.03 eV between the densities unresolved. A site has spin only where a moment is given. Nothing has spin–orbit coupling.", "check_against_measurements": "Eight partition energies, of B, P and As between Si or Ge and SiGe and of Be and Zn at junctions on GaAs and InP, were compared with values worked out from measured concentrations, after scaling to the measured alloy where that differed. r²SCAN had the preferred side right in all eight and missed them by 0.05 eV (root mean square), and HSE06 by 0.07 eV, against 0.12 eV for guessing no preference. Arsenic was tested only against Ge, and the values on Si are means over two ordered alloys, of which that with 25% Ge gave P no preference. No measurement tested the segregation energies to the interface itself, the shifts, the offsets, any interstitial, any other dopant or host, or any other sort of junction.", "numerical_checks": "In 13 cases at such junctions, r²SCAN single points in VASP came within 0.02 eV of our DFT code's for one segregation energy each and any shift, and a finer k-mesh moved those by up to 0.02 eV. A longer search found no lower site for that energy. In eight more, with Li, Na, Cu, Br, Tl, Pb, Sc and Cd, r²SCAN in VASP came within 0.03 eV.", "limits": "This is one ordered interface at 0 K, with one dopant atom in each cell. It has no steps, dislocations, vacancies, clusters or second phases, which can dominate a real sample, and nothing tests whether so much of the dopant would dissolve.", "interface": "Calculated figures here are r²SCAN's, unless another method is named. The cell is a coherent (001) superlattice of 27 Å of Si₀.₇₅Ge₀.₂₅ and 27 Å of Si, in the diamond structure, at r²SCAN's lattice constant of Si₀.₇₅Ge₀.₂₅ (a = 5.495 Å). The Si is stretched by 0.9% in the plane. The Si₀.₇₅Ge₀.₂₅ is an ordered stand-in for the random alloy, in which every atom has one Ge and three Si neighbours. Its planes come in pairs, alternately of pure Si and half Ge, and it ends at both faces in one plane of pure Si. The atoms and the period were relaxed in r²SCAN from the ideal lattice's sites. No intermixed or stepped interface was tried, and there are no dislocations.", "definitions": "The segregation energy is that of the cell with In on the lowest site found at the interface, less that with it on the lowest found in one side's interior, both in place of Ge or Si. It is negative where the dopant prefers the interface, which reaches from about 3.7 Å under the boundary to 2.7 Å over it. The boundary is the height at which Si₀.₇₅Ge₀.₂₅, below, meets Si. The energies in sites count from that lowest site at the interface. Every cell is neutral and has one dopant, so in an interior too the dopants form a sheet. Its carriers can pass to the other side, 1 to 2 nm away, so that reference isn't a bulk crystal's at a set Fermi level. The shift is the rise that the dopant gives to the bands of Si against those of Si₀.₇₅Ge₀.₂₅, from the electrostatic potential at each side's deep atoms, followed along its slope to the boundary. Only one of the cell's two interfaces is doped. An offset is the edge of Si less that of Si₀.₇₅Ge₀.₂₅. In was also tried as an interstitial, with DFT only where the potential put that near the lowest. Sites that replace different atoms are compared at the chemical potentials that the crystals Si₃Ge and Si set.", "warnings": ["The alloy is one ordered arrangement. In r²SCAN two such alloys on Si departed from a steady trend with Ge by about 0.1 eV in the conduction offset and 0.06 eV in donors' energies, so smaller values needn't have a random alloy's sign."], "dopant_density_in_1e14_per_cm2": 1.66, "segregation_energy_eV": {"from the interior of Si₀.₇₅Ge₀.₂₅": {"r2SCAN": -0.03, "HSE06": -0.03}, "from the interior of Si": {"r2SCAN": -0.16, "HSE06": -0.19}}, "band_offset_shift_eV": {"r2SCAN": null, "HSE06": null}, "lowest_site_at_the_interface": {"relaxed_in": "r2SCAN", "place": "the third atomic layer of Si₀.₇₅Ge₀.₂₅", "sort": "in place of Si", "height_over_the_boundary_A": -3.5, "neighbours": "3 Si at 2.52 to 2.54 Å and 1 Ge at 2.58 Å", "replaces_atom": 71}, "partition_energy_eV": {"inside Si less inside Si₀.₇₅Ge₀.₂₅": {"r2SCAN": 0.13, "HSE06": 0.16}}, "band_offsets_eV": {"r2SCAN": {"clean": {"valence": -0.06, "conduction": -0.06}}, "HSE06": {"clean": {"valence": -0.09, "conduction": -0.06}}}, "at_a_lower_density_in_r2SCAN": {"dopant_density_in_1e14_per_cm2": 0.83, "segregation_energy_eV": {"from the interior of Si₀.₇₅Ge₀.₂₅": 0.02, "from the interior of Si": -0.1}, "band_offset_shift_eV": null, "neighbours_at_the_interface": "3 Si at 2.52 to 2.54 Å and 1 Ge at 2.57 Å"}, "sites": [{"relaxed_in": "r2SCAN", "place": "the interior of Si₀.₇₅Ge₀.₂₅", "sort": "in place of Si", "height_over_the_boundary_A": -15.8, "neighbours": "3 Si at 2.51 to 2.53 Å and 1 Ge at 2.58 Å", "replaces_atom": 33, "counts_as_the_interface": false, "energy_eV": {"r2SCAN": 0.03, "HSE06": 0.03}}, {"relaxed_in": "r2SCAN", "place": "the interior of Si₀.₇₅Ge₀.₂₅", "sort": "in place of Ge", "height_over_the_boundary_A": -14.5, "neighbours": "3 Si at 2.52 to 2.53 Å and 1 Ge at 2.57 Å", "replaces_atom": 37, "counts_as_the_interface": false, "energy_eV": {"r2SCAN": 0.05}}, {"relaxed_in": "r2SCAN", "place": "the sixth atomic layer of Si₀.₇₅Ge₀.₂₅", "sort": "in place of Si", "height_over_the_boundary_A": -7.5, "neighbours": "3 Si at 2.52 to 2.54 Å and 1 Ge at 2.58 Å", "replaces_atom": 59, "counts_as_the_interface": false, "energy_eV": {"r2SCAN": -0.03}}, {"relaxed_in": "r2SCAN", "place": "the third atomic layer of Si₀.₇₅Ge₀.₂₅", "sort": "in place of Si", "height_over_the_boundary_A": -3.5, "neighbours": "3 Si at 2.52 to 2.54 Å and 1 Ge at 2.58 Å", "replaces_atom": 71, "counts_as_the_interface": true, "energy_eV": {"r2SCAN": 0.0, "HSE06": 0.0}, "band_offset_shift_eV": {"r2SCAN": null, "HSE06": null}}, {"relaxed_in": "r2SCAN", "place": "the third atomic layer of Si₀.₇₅Ge₀.₂₅", "sort": "in place of Ge", "height_over_the_boundary_A": -3.5, "neighbours": "3 Si at 2.52 to 2.53 Å and 1 Ge at 2.57 Å", "replaces_atom": 69, "counts_as_the_interface": true, "energy_eV": {"r2SCAN": 0.05}, "band_offset_shift_eV": {"r2SCAN": null}}, {"relaxed_in": "r2SCAN", "place": "the second atomic layer of Si₀.₇₅Ge₀.₂₅", "sort": "in place of Si", "height_over_the_boundary_A": -2.0, "neighbours": "3 Si at 2.51 to 2.54 Å and 1 Ge at 2.58 Å", "replaces_atom": 75, "counts_as_the_interface": true, "energy_eV": {"r2SCAN": 0.01, "HSE06": 0.01}, "band_offset_shift_eV": {"r2SCAN": null, "HSE06": null}}, {"relaxed_in": "r2SCAN", "place": "the first atomic layer of Si₀.₇₅Ge₀.₂₅", "sort": "in place of Si", "height_over_the_boundary_A": -0.7, "neighbours": "3 Si at 2.51 to 2.54 Å and 1 Ge at 2.58 Å", "replaces_atom": 77, "counts_as_the_interface": true, "energy_eV": {"r2SCAN": 0.05}, "band_offset_shift_eV": {"r2SCAN": null}}, {"relaxed_in": "r2SCAN", "place": "the interior of Si", "sort": "in place of Si", "height_over_the_boundary_A": 12.8, "neighbours": "4 Si at 2.53 Å", "replaces_atom": 117, "counts_as_the_interface": false, "energy_eV": {"r2SCAN": 0.16, "HSE06": 0.19}}], "change_in_an_electrons_potential_energy": {"about": "In r²SCAN, with the dopant on that lowest site: the median over the other atoms in slices of 4 Å, against the deep atoms of Si₀.₇₅Ge₀.₂₅.", "height_over_the_boundary_A": [-25, -22, -19, -14, -10, -6, -2, 2, 6, 10, 14, 18, 22, 26], "eV": [-0.01, -0.01, -0.01, -0.01, 0.0, 0.03, 0.02, 0.0, 0.01, 0.0, 0.0, 0.0, 0.0, -0.01]}, "why_null": ["For r²SCAN's shift, HSE06's shift, the lower density's shift and a shift in sites: the doped cell has a partly filled band or bent bands, so that the shift depends on where it's read."], "structures": {"about": "Cartesian positions in Å, both relaxed in r²SCAN. The doped one has the lowest site at the interface, and began from PET-MAD's relaxed structure. Atoms count from 1.", "cell": [[7.7711, 0.0, 0.0], [0.0, 7.7711, 0.0], [0.0, 0.0, 54.504]], "boundary_z": 27.49, "clean": ["Si 3.889 1.916 0.688", "Si 0.004 5.802 0.689", "Si 3.889 5.855 0.688", "Si 0.003 1.969 0.688", "Ge -0.028 0.000 2.053", "Ge 3.858 3.886 2.053", "Si 3.914 0.000 2.068", "Si 0.029 3.886 2.067", "Ge 1.962 0.000 3.456", "Ge 5.848 3.885 3.457", "Si 5.813 0.000 3.469", "Si 1.928 3.885 3.469", "Si 1.944 1.959 4.836", "Si 5.830 5.844 4.836", "Si 1.944 5.811 4.836", "Si 5.830 1.926 4.836", "Si 3.887 1.922 6.182", "Si 0.001 5.807 6.182", "Si 3.887 5.848 6.182", "Si 0.001 1.963 6.182", "Ge -0.022 -0.001 7.554", "Ge 3.863 3.885 7.553", "Si 3.906 0.000 7.556", "Si 0.021 3.885 7.557", "Ge 1.964 0.000 8.957", "Ge 5.849 3.885 8.956", "Si 5.809 -0.001 8.958", "Si 1.924 3.885 8.958", "Si 1.942 1.961 10.330", "Si 5.828 5.847 10.330", "Si 1.942 5.809 10.330", "Si 5.828 1.923 10.330", "Si 3.885 1.923 11.676", "Si -0.001 5.808 11.676", "Si 3.885 5.848 11.676", "Si -0.001 1.962 11.676", "Ge -0.023 -0.001 13.049", "Ge 3.862 3.885 13.049", "Si 3.903 0.000 13.050", "Si 0.018 3.885 13.050", "Ge 1.962 0.001 14.452", "Ge 5.848 3.886 14.452", "Si 5.807 0.000 14.451", "Si 1.921 3.886 14.451", "Si 1.941 1.963 15.825", "Si 5.825 5.848 15.825", "Si 1.940 5.809 15.825", "Si 5.826 1.924 15.824", "Si 3.883 1.924 17.171", "Si -0.003 5.810 17.170", "Si 3.883 5.848 17.171", "Si -0.003 1.963 17.170", "Ge -0.023 0.000 18.544", "Ge 3.862 3.886 18.544", "Si 3.902 0.001 18.543", "Si 0.016 3.886 18.543", "Ge 1.963 0.001 19.948", "Ge 5.847 3.886 19.947", "Si 5.805 0.001 19.944", "Si 1.919 3.886 19.944", "Si 1.940 1.965 21.319", "Si 5.826 5.849 21.319", "Si 1.940 5.808 21.319", "Si 5.825 1.923 21.319", "Si 3.882 1.927 22.665", "Si -0.003 5.813 22.665", "Si 3.882 5.846 22.665", "Si -0.003 1.960 22.665", "Ge -0.020 0.001 24.044", "Ge 3.865 3.887 24.044", "Si 3.900 0.001 24.032", "Si 0.014 3.886 24.032", "Ge 1.969 0.000 25.447", "Ge 5.855 3.885 25.448", "Si 5.799 0.000 25.433", "Si 1.913 3.886 25.433", "Si 1.939 1.969 26.813", "Si 5.825 5.856 26.812", "Si 1.939 5.802 26.813", "Si 5.825 1.916 26.813", "Si 3.882 1.950 28.161", "Si -0.003 5.835 28.162", "Si 3.882 5.821 28.161", "Si -0.003 1.936 28.161", "Si 0.005 0.000 29.520", "Si 3.891 3.885 29.520", "Si 3.876 0.000 29.507", "Si -0.009 3.886 29.508", "Si 1.943 0.000 30.871", "Si 5.829 3.885 30.871", "Si 5.824 0.000 30.859", "Si 1.938 3.885 30.859", "Si 1.941 1.946 32.217", "Si 5.827 5.831 32.217", "Si 1.941 5.825 32.217", "Si 5.827 1.940 32.217", "Si 3.884 1.944 33.569", "Si -0.001 5.829 33.568", "Si 3.884 5.827 33.568", "Si -0.002 1.942 33.569", "Si 0.000 0.000 34.921", "Si 3.885 3.886 34.921", "Si 3.883 0.000 34.919", "Si -0.002 3.886 34.919", "Si 1.942 0.000 36.273", "Si 5.828 3.885 36.273", "Si 5.827 0.000 36.271", "Si 1.941 3.885 36.271", "Si 1.942 1.943 37.624", "Si 5.827 5.829 37.623", "Si 1.942 5.828 37.623", "Si 5.827 1.942 37.623", "Si 3.885 1.943 38.975", "Si -0.001 5.828 38.975", "Si 3.885 5.828 38.975", "Si -0.001 1.943 38.975", "Si 0.000 0.000 40.326", "Si 3.885 3.885 40.327", "Si 3.885 0.000 40.327", "Si -0.001 3.886 40.327", "Si 1.942 0.000 41.678", "Si 5.828 3.886 41.678", "Si 5.828 0.000 41.678", "Si 1.943 3.886 41.678", "Si 1.943 1.943 43.030", "Si 5.828 5.828 43.030", "Si 1.943 5.829 43.030", "Si 5.828 1.943 43.030", "Si 3.886 1.943 44.381", "Si 0.000 5.828 44.381", "Si 3.886 5.829 44.381", "Si 0.000 1.943 44.382", "Si 0.000 0.000 45.732", "Si 3.886 3.886 45.732", "Si 3.886 0.000 45.734", "Si 0.001 3.886 45.734", "Si 1.942 0.001 47.084", "Si 5.828 3.886 47.084", "Si 5.830 0.001 47.085", "Si 1.945 3.886 47.086", "Si 1.944 1.942 48.437", "Si 5.829 5.828 48.436", "Si 1.944 5.830 48.436", "Si 5.829 1.944 48.436", "Si 3.887 1.941 49.788", "Si 0.001 5.826 49.788", "Si 3.887 5.831 49.788", "Si 0.001 1.946 49.788", "Si -0.001 0.001 51.133", "Si 3.885 3.886 51.133", "Si 3.890 0.000 51.146", "Si 0.004 3.886 51.146", "Si 1.938 0.000 52.485", "Si 5.823 3.886 52.485", "Si 5.837 0.000 52.498", "Si 1.952 3.886 52.497", "Si 1.946 1.936 53.843", "Si 5.832 5.821 53.844", "Si 1.946 5.836 53.843", "Si 5.831 1.950 53.844"], "doped": ["Si 3.882 1.932 0.716", "Si -0.003 5.817 0.716", "Si 3.882 5.870 0.716", "Si -0.003 1.985 0.716", "Ge -0.034 0.015 2.077", "Ge 3.851 3.901 2.077", "Si 3.907 0.015 2.091", "Si 0.022 3.901 2.092", "Ge 1.956 0.016 3.476", "Ge 5.840 3.901 3.477", "Si 5.806 0.016 3.489", "Si 1.921 3.901 3.490", "Si 1.937 1.974 4.853", "Si 5.822 5.861 4.853", "Si 1.937 5.828 4.853", "Si 5.822 1.942 4.853", "Si 3.879 1.938 6.196", "Si -0.006 5.825 6.194", "Si 3.879 5.865 6.196", "Si -0.006 1.978 6.195", "Ge -0.030 0.016 7.564", "Ge 3.856 3.902 7.564", "Si 3.899 0.016 7.568", "Si 0.013 3.902 7.563", "Ge 1.955 0.017 8.965", "Ge 5.843 3.902 8.961", "Si 5.802 0.017 8.966", "Si 1.914 3.902 8.962", "Si 1.932 1.980 10.333", "Si 5.821 5.862 10.333", "Si 1.932 5.824 10.333", "Si 5.821 1.942 10.333", "Si 3.876 1.944 11.672", "Si -0.009 5.824 11.679", "Si 3.876 5.861 11.672", "Si -0.009 1.981 11.679", "Ge -0.031 0.017 13.047", "Ge 3.853 3.903 13.048", "Si 3.895 0.017 13.031", "Si 0.009 3.903 13.053", "Ge 1.962 0.017 14.435", "Ge 5.837 3.903 14.451", "Si 5.789 0.018 14.434", "Si 1.914 3.903 14.450", "Si 1.938 1.972 15.812", "Si 5.808 5.874 15.811", "Si 1.938 5.834 15.812", "Si 5.808 1.932 15.811", "Si 3.873 1.938 17.169", "Si -0.014 5.847 17.136", "Si 3.873 5.868 17.169", "Si -0.013 1.959 17.136", "Ge -0.034 0.017 18.543", "Ge 3.854 3.903 18.541", "Si 3.891 0.018 18.550", "Si 0.007 3.903 18.454", "Ge 1.950 0.017 19.956", "Ge 5.884 3.903 19.886", "Si 5.795 0.017 19.953", "Si 1.864 3.903 19.880", "Si 1.903 2.016 21.290", "Si 5.830 5.833 21.294", "Si 1.903 5.791 21.290", "Si 5.830 1.973 21.294", "Si 3.864 2.060 22.566", "Si -0.016 5.823 22.689", "Si 3.864 5.746 22.567", "Si -0.017 1.981 22.689", "Ge -0.024 0.017 24.082", "Ge 3.853 3.903 24.068", "In 3.911 0.017 24.038", "Si 0.004 3.902 24.069", "Ge 1.871 0.016 25.616", "Ge 5.844 3.901 25.490", "Si 5.903 0.016 25.618", "Si 1.903 3.902 25.478", "Si 1.907 2.008 26.908", "Si 5.854 5.843 26.914", "Si 1.907 5.796 26.908", "Si 5.854 1.959 26.914", "Si 3.879 1.969 28.231", "Si -0.004 5.810 28.294", "Si 3.879 5.833 28.231", "Si -0.004 1.992 28.294", "Si 0.002 0.016 29.599", "Si 3.887 3.901 29.599", "Si 3.873 0.016 29.576", "Si -0.008 3.901 29.664", "Si 1.944 0.016 30.949", "Si 5.810 3.901 30.977", "Si 5.817 0.016 30.936", "Si 1.954 3.901 30.968", "Si 1.946 1.954 32.305", "Si 5.817 5.854 32.304", "Si 1.946 5.849 32.305", "Si 5.817 1.949 32.304", "Si 3.882 1.952 33.659", "Si -0.004 5.847 33.645", "Si 3.882 5.851 33.659", "Si -0.005 1.955 33.645", "Si -0.004 0.016 34.998", "Si 3.882 3.901 34.999", "Si 3.881 0.016 35.011", "Si -0.005 3.901 34.992", "Si 1.936 0.016 36.351", "Si 5.826 3.901 36.345", "Si 5.827 0.016 36.351", "Si 1.937 3.901 36.344", "Si 1.937 1.961 37.696", "Si 5.826 5.843 37.696", "Si 1.937 5.842 37.696", "Si 5.826 1.960 37.696", "Si 3.881 1.959 39.042", "Si -0.004 5.843 39.046", "Si 3.881 5.843 39.042", "Si -0.004 1.960 39.046", "Si -0.004 0.016 40.392", "Si 3.881 3.901 40.392", "Si 3.881 0.016 40.390", "Si -0.004 3.901 40.395", "Si 1.939 0.016 41.740", "Si 5.823 3.901 41.741", "Si 5.824 0.016 41.740", "Si 1.939 3.901 41.741", "Si 1.939 1.958 43.089", "Si 5.824 5.844 43.089", "Si 1.939 5.845 43.089", "Si 5.824 1.958 43.089", "Si 3.882 1.958 44.437", "Si -0.004 5.844 44.437", "Si 3.882 5.845 44.437", "Si -0.004 1.959 44.437", "Si -0.004 0.016 45.784", "Si 3.881 3.901 45.784", "Si 3.882 0.016 45.786", "Si -0.004 3.901 45.785", "Si 1.938 0.016 47.132", "Si 5.823 3.901 47.132", "Si 5.826 0.016 47.134", "Si 1.940 3.901 47.134", "Si 1.939 1.957 48.481", "Si 5.825 5.843 48.481", "Si 1.939 5.845 48.481", "Si 5.825 1.960 48.481", "Si 3.882 1.956 49.829", "Si -0.004 5.841 49.830", "Si 3.882 5.847 49.829", "Si -0.004 1.961 49.830", "Si -0.007 0.015 51.172", "Si 3.879 3.901 51.172", "Si 3.884 0.015 51.184", "Si -0.001 3.901 51.184", "Si 1.932 0.015 52.520", "Si 5.818 3.901 52.520", "Si 5.832 0.015 52.532", "Si 1.946 3.901 52.532", "Si 1.939 1.951 53.875", "Si 5.825 5.836 53.875", "Si 1.939 5.851 53.875", "Si 5.825 1.965 53.875"]}, "run_times": ["r²SCAN relaxation in our DFT code, 28 runs (160 to 320 atoms): 93 to 252 s each on 16 vCPUs (AMD EPYC).", "search of the dopant's sites with the learned potential PET-MAD (160 atoms): 280 s on 16 vCPUs (Intel Xeon).", "r²SCAN single point in our DFT code, 29 runs (2 to 160 atoms): 8 to 432 s each on 16 vCPUs (AMD EPYC).", "HSE06 single point in our DFT code, 5 runs (160 atoms): 128 to 191 s each on 32 vCPUs (AMD EPYC).", "HSE06 single point in our DFT code, 5 runs (160 atoms): 99 to 121 s each on 16 vCPUs (AMD EPYC).", "r²SCAN single point in our DFT code, 4 runs (320 atoms): 146 to 329 s each on 32 vCPUs (AMD EPYC).", "r²SCAN band edges of a bulk crystal in our DFT code, 4 runs (2 to 8 atoms): 5 to 10 s each on 16 vCPUs (AMD EPYC).", "HSE06 band edges of a bulk crystal in our DFT code, 2 runs (2 to 8 atoms): 11 to 12 s each on 16 vCPUs (AMD EPYC)."]}